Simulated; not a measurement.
{"formula": "Ag7PS6", "space_group": "P2_13", "property": "doping limits", "method": {"name": "r²SCAN supercells of the charged native defects, at one k-point, corrected for their size, and set against HSE06's band edges", "program": "VASP 6.6.1, with our DFT code for the band edges and the permittivity, and pydefect 0.10.1 for the correction", "known_error": "Where two crystals' limits differed by 0.75 eV or more, the one with the lower value had reached the higher measured carrier density in 26 of 26 p-type pairs, mostly against three oxides, and 36 of 47 n-type ones, and in wide gaps the limits can be too hopeful by 0.7 eV or more."}, "notes": ["A limit is the Fermi level at which the first of these native defects costs nothing, and says nothing of whether a dopant dissolves or is shallow.", "The remaining notes are on the crystal's structure and ground state.", "r²SCAN puts Cu's and Ag's filled d levels too high, so such a compound's gap is typically 0.6 to 1.1 eV too narrow, and can close."], "structure": {"cell": {"a": 10.433}, "sites": [["Ag", "4a", 0.0983, 0.0983, 0.0983], ["Ag", "12b", 0.016, 0.3499, 0.3226], ["Ag", "12b", 0.0265, 0.762, 0.7608], ["P", "4a", 0.4982, 0.4982, 0.4982], ["S", "4a", 0.2317, 0.2317, 0.2317], ["S", "4a", 0.6132, 0.6132, 0.6132], ["S", "4a", 0.9655, 0.9655, 0.9655], ["S", "12b", 0.1065, 0.6219, 0.1153]], "relaxed_in": "r²SCAN", "starting_structure": "a calculated one from the Materials Project"}, "values": {"host_band_gap_eV": 1.97, "p_type_limit_above_valence_band_eV": null, "n_type_limit_below_conduction_band_eV": 0.58, "growth_for_these_limits": "the best for each doping"}, "ground_state": {"method": "r²SCAN", "program": "our DFT code", "energy_above_hull_meV_per_atom": 0, "magnetic_order": "none"}, "notes_on_the_results": {"notes": ["The limits are from vacancies of Ag, P and S; the vacancy of a whole PS₄ ion; interstitial Ag, P and S; the antisites S on Ag, S on P, Ag on S, P on Ag and P on S. Of the sites of S, only three were calculated. Net charges are in brackets, with any spin. With its electrons paired, each is taken at its usual charges, or, if it has none, at growing charges of both signs, up to one that is too great for it, and beyond 4 only as far as its ions' full charges lead. Unpaired electrons are tried where one of those states has a level for them. A listed state needn't be the defect's stable one anywhere in the gap, and at a high charge may include carriers that the host traps beside it. No molecular ion was calculated as an interstitial. The supercell has 56 atoms, and its images lie 10.4 Å apart. There, at one mean-value k-point, away from Γ, VASP relaxed 67 defect structures with PBEsol, and then, with r²SCAN, each defect's best at each charge that it held. A relaxation stops, often at its first step in the second functional, once it is predicted to gain under 4 meV more in the first or 8 meV in the second, and that gain is counted. One that runs out of steps may have up to 50 meV left. The size correction (after Kumagai and Oba) uses a static permittivity of 15.8.", "Aligned by the mean electrostatic potential, HSE06's valence-band top lies 0.50 eV below r²SCAN's, and its conduction-band bottom 0.15 eV above r²SCAN's, whose gap is 1.32 eV with the supercell's settings. The chemical potentials are bounded by the crystal's competing phases, calculated in our DFT code with r²SCAN at 0 K. Any lower form of its own formula is ignored.", "p-type limit: not settled, since the whole cell rearranged around one form of interstitial Ag (+), interstitial P (5+), Ag on S (3+) and P on Ag (4+), which might pin first. The structures that did settle put it at −0.02 eV or more, counted from the valence-band top into the gap. Only with the Fermi level at that value would the S vacancy (2+) cost nothing. This is with chemical potentials, counted from the elements at 0 K, of −0.23 eV for Ag, −1.43 eV for P and 0.00 eV for S, in equilibrium with elemental S and solid Ag₃PS₄ from the Materials Project.", "In that growth, with the Fermi level at the valence-band top, the formation energies, in the order in which the donors would pin it, are 0.04 eV for the S vacancy (2+), 0.49 eV for Ag on S (+), 1.60 eV for S on Ag (3+), 0.57 eV for S on Ag (+, spin 1), 1.22 eV for S on Ag (2+, spin 1/2), 0.72 eV for interstitial Ag (+) and 1.03 eV for S on P (+). Where a defect costs more at a greater charge, by these energies it never takes that charge with the Fermi level in the gap. For the PS₄ vacancy (3+) there is only a rough estimate from PBEsol, by which it would pin the Fermi level later. Around the S vacancy (2+), one Ag atom nearby moves 1.3 Å, and then has 3 S at 2.48 to 2.73 Å, while 3 other Ag atoms move 1.0 to 1.1 Å away from the site.", "n-type limit: 0.58 eV, counted from the conduction-band bottom into the gap. With the Fermi level there, the Ag vacancy (−) costs nothing. This is in the growth that favours n-type doping most, with chemical potentials, counted from the elements at 0 K, of 0.00 eV for Ag, −0.80 eV for P and −0.37 eV for S, in equilibrium with elemental Ag and solid Ag₂S from the Materials Project.", "In that growth, with the Fermi level at the conduction-band bottom, the formation energies, in the order in which the acceptors would pin it, are −0.58 eV for the Ag vacancy (−), 1.88 eV for interstitial S (3−, spin 1/2), 1.32 eV for interstitial S (2−), 1.54 eV for the S vacancy (2−), 0.80 eV for P on S (−), 1.47 eV for the S vacancy (−, spin 1/2), 1.65 eV for Ag on S (−) and 1.93 eV for interstitial S (−, spin 1/2). Where a defect costs more at a greater charge, by these energies it never takes that charge with the Fermi level in the gap. For a lower form of the S vacancy (2−), the P vacancy (5−), a lower form of Ag on S (−) and Ag on S (3−) there is only a rough estimate from PBEsol, by which each would pin the Fermi level later. Around the Ag vacancy (−), one Ag atom nearby moves 2.0 Å, to lie between two empty sites, and then has 3 S at 2.43 to 2.84 Å and 1 Ag at 2.85 Å.", "A hole or an electron in a wide orbital that is made of a band's own states is taken to move with that band's edge from r²SCAN to HSE06. The formation energies above include that change, which is 1.98 eV for S on Ag (3+), 0.50 eV for S on Ag (+, spin 1) and 1.49 eV for S on Ag (2+, spin 1/2)."]}, "run_times": {"this_property": ["Our DFT code, r²SCAN single point (56 atoms, 3×3×3 k-mesh): 22 s on 16 vCPUs (AMD EPYC).", "Our DFT code, HSE06 single point with band energies (56 atoms, 4 k-points, bands at 2 k-points): 5.5 min on 32 vCPUs (AMD EPYC).", "Our DFT code, r²SCAN single point with band energies (56 atoms, 3×3×3 k-mesh, bands at 4 k-points): 27 s on 16 vCPUs (AMD EPYC).", "Our DFT code, r²SCAN DFPT Γ-point phonons, permittivity and Born charges with their ground state (56 atoms, 3×3×3 k-mesh, further k-points of its own for the field's response): 13 min on 16 vCPUs (AMD EPYC).", "Our DFT code, r²SCAN DFPT Γ-point phonons with their ground state (56 atoms, 5×5×5 k-mesh): 32 min on 16 vCPUs (AMD EPYC).", "pydefect, finite-size charge corrections, 83 runs: 2 to 3 s each on 4 vCPUs, summing to 3.0 min.", "Its runs, timed or not, include those on the perfect crystal, and any on an element, but not those behind its hull of competing phases."]}}